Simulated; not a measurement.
{"formula": "CaSn(BO3)2", "space_group": "R-3", "property": "point defect", "of": {"defect": "O vacancy"}, "method": {"name": "DD-RSH-CAM supercell at one k-point, with the atoms held where r²SCAN left them after a search in PBEsol, and corrected for its size", "program": "VASP 6.6.1, with our DFT code for the band gap and the permittivities, and pydefect 0.10.1 for the correction", "known_error": "Seven anion vacancies' levels were 0.2 eV from measured ones on average."}, "notes": ["Charges from +2 to 0 were calculated, in a supercell of 80 atoms whose images lie 9.7 Å apart. There, at one mean-value k-point, away from Γ, VASP relaxed six defect structures with PBEsol, and then, with r²SCAN, the best at each charge that the defect held. A relaxation stops, often at its first step in the second functional, once it is predicted to gain under 4 meV more in the first or 8 meV in the second, and that gain is counted. One that runs out of steps may have up to 50 meV left. The size correction (after Kumagai and Oba) uses a static permittivity of 7.6 to 9.0 by axis.", "VASP then ran DD-RSH-CAM on three of the defect's structures and on the perfect cell, with the atoms held. Those are the states that were stable in r²SCAN or might become so, and the hybrid hasn't tested any other charge. The valence-band top is the perfect cell's highest level, moved by r²SCAN's step from its k-point to the true top, and the gap of 8.0 eV is DD-RSH-CAM's by our DFT code. These values leave out spin–orbit coupling, which hardly changes the ground state's gap. DD-RSH-CAM's share of exact exchange falls from 100% at short range to 32% at long range, which is the inverse of the crystal's electronic permittivity, and is half way between at 0.3 Å.", "Only the nearest neighbours are listed, so longer bonds may be left out.", "In our tests on nine oxides of Zn, Cd or main-group metals, DD-RSH-CAM's gap was always wider than the measured one, by 0.7 eV on average. So this gap may be too wide, and levels may lie nearer one edge or both than is given.", "The remaining notes are on the crystal's structure and ground state.", "The gap in r²SCAN is typically 20 to 30% too narrow, by our tests."], "caution": "Some of these results are doubtful; see the notes after them.", "values": {"host_band_gap_eV": 7.99, "stable_charges": [2, 0], "further_charges_may_be_stable": true, "transition_levels": [{"charges": "+2/0", "above_valence_band_eV": 4.79, "below_conduction_band_eV": 3.19}]}, "structure": {"cell": {"a": 4.868, "c": 16.104}, "sites": [["Ca", "3a", 0, 0, 0], ["Sn", "3b", 0, 0, 0.5], ["B", "6c", 0, 0, 0.2396], ["O", "18f", 0.0292, 0.7331, 0.2419]], "relaxed_in": "r²SCAN", "starting_structure": "a measured one from the Crystallography Open Database"}, "ground_state": {"method": "r²SCAN", "program": "our DFT code", "energy_above_hull_meV_per_atom": 0, "magnetic_order": "none"}, "notes_on_the_results": {"notes": ["As the Fermi level rises through the gap, the defect's charge goes from +2 to 0. (+2/0) lies 4.79 eV above the valence-band top and 3.19 eV below the conduction-band bottom. It takes more than one electron at once, but there the charge +1 lies 0.04 eV higher, so near that a negative U isn't shown. No negative state was found to be stable in the gap.", "Counting from the valence-band top, the study from r²SCAN's energies, in HSE06's gap of 5.9 eV, has (+2/0) at 3.10 eV. That puts (+2/0) 2.78 eV below HSE06's conduction-band bottom.", "At a charge of +2, one B atom nearby moves 1.1 Å away from the site, and then has 3 O at 1.34 to 1.48 Å. At a charge of 0, its nearest B (at first 1.38 Å away) moves about 0.15 Å inwards.", "At a charge of +2, DD-RSH-CAM leaves a force of 1.0 eV/Å, net of any in the perfect cell, on an atom, so that state might gain up to some tenths of an eV by relaxing.", "No run was made at a negative charge, since the search stops where PBEsol shows no level of the defect's own for more electrons, so such a state isn't ruled out."]}, "run_times": {"this_property": ["Our DFT code, r²SCAN DFPT permittivity and Born charges with their ground state (10 atoms, 98 k-points, further k-points of its own for the field's response): 7 s on 16 vCPUs (AMD EPYC).", "Our DFT code, RPA@r²SCAN dielectric matrix at one q-point with its ground state (10 atoms, 4 k-points, 989 empty bands, 150 eV screening cutoff): 7 s on 16 vCPUs (AMD EPYC).", "Our DFT code, DD-RSH-CAM single point (10 atoms, 4×4×4 k-mesh): 12 s on 16 vCPUs (AMD EPYC).", "Our DFT code, r²SCAN single point (10 atoms, 98 k-points): 6 s on 4 vCPUs (AMD EPYC).", "Our DFT code, HSE06 single point (10 atoms, 4×4×4 k-mesh): 11 s on 16 vCPUs (AMD EPYC).", "Our DFT code, r²SCAN single point with band energies (10 atoms, 196 k-points, bands at 4 k-points): 8 s on 4 vCPUs (AMD EPYC).", "Our DFT code, r²SCAN DFPT Γ-point phonons, permittivity and Born charges with their ground state (10 atoms, 98 k-points, further k-points of its own for the field's response): 12 s on 16 vCPUs (AMD EPYC).", "pydefect, finite-size charge corrections, 8 runs: 2 to 3 s each on 4 vCPUs, summing to 19 s.", "Its runs, timed or not, include those on the perfect crystal, and the semilocal search for the defect's structures."]}}